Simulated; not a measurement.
{"formula": "Mg14GaSb", "space_group": "Amm2", "property": "optical response and colour of a metal", "method": {"name": "r²SCAN", "program": "dft", "known_error": "In our tests on 21 metals, its reflectance near 633 nm missed the measured one by 4 percentage points in the median, but by 19 to 28 in copper, TiN and AuAl₂, and in an earlier test by 38 in VN."}, "notes": ["The spectrum is that of independent particles, without local fields or spin–orbit coupling. The free electrons' damping isn't calculated, but taken as 0.1 eV. The transitions between bands are smeared by 0.1 eV, and their lifetimes, which would smooth peaks and dips, are left out.", "A reflectance is a flat surface's at normal incidence, and the colour is that of its mirror reflection in daylight. They and ε are means over polarisations. The film is free-standing and has that mean ε, and the sunlight is AM1.5G. The sphere is far smaller than the wavelength, and a value for a range is a mean over photon energy.", "The lowest plasmon is taken as the first energy at which ε₁ rises through zero with an ε₂ under 2, or under 5 if that zero is sharp. The strongest peak of energy loss can lie far higher. Over 8 eV ε₁ often grazes zero, so the plasmon can be many eV wide, and another zero could have counted. Its energy hasn't been tested against measurement."], "caution": "The crystal's structure or ground state is in some doubt; see the notes after the results.", "structure": {"cell": {"a": 10.247, "b": 6.369, "c": 10.901}, "sites": [["Mg", "2a", 0, 0, -0.0005], ["Mg", "2a", 0, 0, 0.5], ["Mg", "4c", 0.2476, 0, 0.1695], ["Mg", "4c", 0.2523, 0, 0.6679], ["Mg", "4d", 0, 0.2497, 0.7515], ["Mg", "4e", 0.5, 0.2499, 0.7494], ["Mg", "8f", 0.2553, 0.246, 0.4188], ["Ga", "2b", 0.5, 0, 0.5047], ["Sb", "2b", 0.5, 0, 0.0035]], "relaxed_in": "r²SCAN", "starting_structure": "a calculated one from the Alexandria database"}, "values": {"unscreened_plasma_energy_of_free_electrons_eV": 4.86, "least_unscreened_plasma_energy_over_polarisations_eV": 4.6, "polarisation_of_plasmon_and_onset": "none, as they are those of the mean ε", "lowest_plasmon_eV": 11.71, "interband_onset_eV": null, "reflectance_percent": {"450 nm": 86, "550 nm": 86, "633 nm": 86, "650 nm": 86}, "permittivity_at_633_nm": {"ε1": -31, "ε2": 16}, "interband_ε2": {"0.5 eV": 187, "0.75 eV": 121, "1 eV": 83, "1.25 eV": 54, "1.5 eV": 31, "2 eV": 15, "3 eV": 4.4, "5 eV": 1.1}, "plasmonic_quality_−ε1/ε2_at_633_nm": 1.9, "colour_CIELAB": {"L*": 94, "a*": 0, "b*": 0, "C*": 0}, "sunlight_absorbed_by_an_opaque_piece_percent": 14, "daylight_through_a_10_nm_film_percent": 19, "width_of_hyperbolic_range_eV": 0.0, "absorption_of_a_small_sphere_in_water_um2_per_um3": {"400 to 700 nm": 6.3, "700 to 1350 nm": 1.4}, "mean_interband_ε2_from_800_to_2500_nm": 88}, "ground_state": {"method": "r²SCAN", "program": "dft", "energy_above_hull_meV_per_atom": 81, "magnetic_order": "none"}, "notes_on_the_results": {"notes": ["The free electrons' plasma energy is 4.86 eV (5.1 along a, 4.6 along b and 4.9 along c). With the transitions between bands, the lowest plasmon lies at 11.71 eV, where the mean ε₁ rises through zero and ε₂, with the free electrons' part, is 0.09.", "The mean ε₂ of the transitions between bands is already over 1 at 0.3 eV, the lowest energy that is looked at, so no onset is given. A clear window, in which it stays under 1 just above the plasmon, is looked for only where the plasmon lies under 5 eV.", "At 633 nm, depending on the polarisation, it reflects 87% along a, 85% along b and 85% along c, a contrast of 2 points.", "The absorption of a small sphere of it in water has no strong, clear peak between 0.5 and 5 eV, but rises to 235 μm² per μm³ by 5 eV. The sphere's plasmon needs ε₁ near −3.5 and a small ε₂.", "The remaining notes are on the crystal's structure and ground state.", "Another structure of this formula, one from the Materials Project in space group P-6m2, lies 14 meV per atom below the crystal."]}, "run_times": {"this_property": ["r²SCAN single point with independent-particle optics (16 atoms, 180 k-points, 189 bands, k·p interpolation between the k-points): 77 s on 16 vCPUs (AMD EPYC)."]}}